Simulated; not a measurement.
{"formula": "K3Se2S", "space_group": "P-62m", "property": "band gap", "method": {"name": "HSE06, without phonons or spin–orbit coupling, but for the values that name the coupling", "program": "dft", "known_error": "In our tests on 150 semiconductors to which it gave 1 to 4 eV, HSE06 missed the measured gap by 0.3 eV on average, and was up to about 1 eV too narrow in ionic ones."}, "notes": ["The change that spin–orbit coupling makes to the gap is from HSE06 made self-consistent with it.", "In our tests on 16 gaps under 4 eV, HSE06 with the coupling was 0.2 eV narrower than measured on average, and it can be 1 eV narrower in an ionic crystal."], "structure": {"cell": {"a": 8.679, "c": 5.96}, "sites": [["K", "3f", 0.3006, 0, 0], ["K", "3g", 0.654, 0, 0.5], ["Se", "4h", "1/3", "2/3", 0.2026], ["S", "2e", 0, 0, 0.3213]], "relaxed_in": "r²SCAN+rVV10", "starting_structure": "a calculated one from the Open Quantum Materials Database"}, "values": {"band_gap_eV": 1.71, "gap_type": "indirect", "valence_top_at": "Γ", "conduction_bottom_at": "A", "least_direct_gap_eV": 2.23, "least_direct_gap_at": "A", "band_gap_with_spin_orbit_eV": 1.59, "least_direct_gap_with_spin_orbit_eV": 2.12}, "ground_state": {"method": "r²SCAN+rVV10", "program": "dft", "energy_above_hull_meV_per_atom": 0, "band_gap_eV": 1.03, "magnetic_order": "none"}, "run_times": {"this_property": ["HSE06 single point with band energies, 2 runs (12 atoms, bands at 4 k-points): 11 s (12 k-points) and 26 s (45 k-points) on 16 vCPUs (AMD EPYC).", "r²SCAN+SOC single point with band energies (12 atoms, 36 k-points, with a search for the band edges over many further k-points): 19 s on 16 vCPUs (Intel Xeon).", "HSE06+SOC single point with band energies (12 atoms, 12 k-points, bands at 1 k-point): 72 s on 16 vCPUs (Intel Xeon).", "r²SCAN single point, 2 runs (12 atoms): 15 s (36 k-points) and 33 s (175 k-points) on 4 vCPUs (Intel Xeon).", "r²SCAN single point with band energies, 2 runs (12 atoms, 36 k-points): 20 s (bands at 12 k-points) and 41 s (bands at 45 k-points) on 4 vCPUs (Intel Xeon).", "Together these used 41 vCPU-minutes."]}}